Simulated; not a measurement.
{"formula": "PrBe13", "space_group": "Fm-3c", "property": "electric field gradients and quadrupole couplings", "method": {"name": "r²SCAN", "program": "our DFT code", "known_error": "In our tests on 74 crystals, 83 quadrupole couplings of various elements lay typically 10% from the measured ones, and within 25% four times in five, though small ones can be far off."}, "notes": ["The gradients are for atoms at rest. Vzz is the tensor's principal value of largest size. A coupling is the size of eQVzz/h, for the isotope's tabulated quadrupole moment Q (Stone, IAEA, INDC(NDS)-0833, 2021). A site's number counts its element's sites in the structure's order.", "In our tests on five metals of lanthanides with 4f in the core, each relaxed in both codes, our DFT code's and VASP's gradients at atoms other than the lanthanide and Pt differed by up to a quarter, and small ones and their asymmetries by more.", "Any hyperfine field from the 4f moments of Pr is left out.", "The remaining notes are on the crystal's structure and ground state.", "Pr is calculated as trivalent, with its 4f electrons held in the core, so their moment and levels are left out. Its PAW file is pslibrary's, regenerated with an added f projector that was set by agreement with VASP."], "structure": {"cell": {"a": 10.345}, "sites": [["Pr", "8a", 0.25, 0.25, 0.25], ["Be", "8b", 0, 0, 0], ["Be", "96i", 0, 0.1122, 0.1754]], "relaxed_in": "r²SCAN", "starting_structure": "a calculated one from the Materials Project"}, "values": {"sites": {"Pr": {"Vzz_1e21_V_per_m2": 0.0}, "Be1": {"Vzz_1e21_V_per_m2": 0.0}, "Be2": {"Vzz_1e21_V_per_m2": 0.14, "asymmetry": 0.45, "Vzz_axis": "towards a neighbouring Be", "isotope": "9Be", "quadrupole_coupling_size_MHz": 0.176, "highest_NQR_line_MHz": 0.091}}}, "ground_state": {"method": "r²SCAN", "program": "our DFT code", "energy_above_hull_meV_per_atom": 0, "magnetic_order_without_4f_moments": "none"}, "run_times": {"this_property": ["Our DFT code, r²SCAN single point with electric field gradients, 2 runs (28 atoms): 7 s (6×6×6 k-mesh) and 8 s (7×7×7 k-mesh) on 4 vCPUs (AMD EPYC)."]}}